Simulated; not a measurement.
{"formula": "Y3Au3Bi4", "space_group": "I-43d", "property": "point defect", "of": {"defect": "Y vacancy"}, "method": {"name": "HSE06 supercell at one k-point, with the atoms held where r²SCAN+rVV10 left them after a search in PBEsol, and corrected for its size", "program": "VASP 6.6.1, with our DFT code for the band gap and the permittivities, our DFT code for the step to the valence-band top, and pydefect 0.10.1 for the correction", "known_error": "This sort of defect wasn't checked systematically, but donors' levels deeper than 0.1 eV were 0.3 eV from measured ones on average, and anion vacancies' 0.5 eV. Any check of this hybrid's levels against measurement, here or in the notes, used r²SCAN's step from the supercell's highest filled level to the valence-band top. None was repeated with the hybrid's own step, which is used here. That step is calculated in our DFT code, and is taken to be the same in VASP."}, "notes": ["Charges from +1 to −3 were calculated, in a supercell of 60 atoms whose images lie 10.1 Å apart. There, at one mean-value k-point, away from Γ, VASP relaxed 38 defect structures with PBEsol, and then, with r²SCAN+rVV10, the best at each charge that the defect held. A relaxation stops, often at its first step in the second functional, once it is predicted to gain under 4 meV more in the first or 8 meV in the second, and that gain is counted. One that runs out of steps may have up to 50 meV left. The size correction (after Kumagai and Oba) uses a static permittivity of 38.", "At a charge of −1 or above, the vacancy's holes can bond the anions around it in many ways. So further starting structures brought those anions together, or moved one towards the empty site. The most promising new structures, if any, were also relaxed in r²SCAN+rVV10, and count where it finds them clearly lower. A still lower one isn't ruled out.", "Only the nearest neighbours are listed, so longer bonds may be left out.", "The remaining notes are on the crystal's structure and ground state.", "Without spin–orbit coupling, the gap in r²SCAN+rVV10 of a compound of Pb, Bi or Po can be far wider than the real one, as it is in PbTe and Bi₂Te₃.", "With spin–orbit coupling a gap in r²SCAN+rVV10 is usually too narrow, so it needn't be nearer the real one than the gap without."], "caution": "Some of these results are doubtful; see the notes after them.", "values": {"host_band_gap_eV": 0.74, "stable_charges": [0, -1, -2, -3], "transition_levels": [{"charges": "0/-1", "above_valence_band_eV": null, "below_conduction_band_eV": null}, {"charges": "-1/-2", "above_valence_band_eV": null, "below_conduction_band_eV": null}, {"charges": "-2/-3", "above_valence_band_eV": null, "below_conduction_band_eV": null}]}, "structure": {"cell": {"a": 10.061}, "sites": [["Y", "12a", 0.375, 0, 0.25], ["Au", "12b", 0.875, 0, 0.25], ["Bi", "16c", 0.0904, 0.0904, 0.0904]], "relaxed_in": "r²SCAN+rVV10", "starting_structure": "a calculated one from the Alexandria database"}, "ground_state": {"method": "r²SCAN+rVV10", "program": "our DFT code", "energy_above_hull_meV_per_atom": 0, "magnetic_order": "none"}, "notes_on_the_results": {"notes": ["VASP then ran HSE06 on four of the defect's structures and on the perfect cell, with the atoms held. Those are the states that were stable in r²SCAN or might become so, and the hybrid hasn't tested any other charge. The valence-band top is the perfect cell's highest level, moved by HSE06's own step from its k-point to the true top, and the gap of 0.7 eV is HSE06's by our DFT code. These values leave out spin–orbit coupling, which narrows the ground state's gap by 0.18 eV. The step from the perfect cell's highest filled level to the valence-band top is 0.18 eV, by two HSE06 runs in our DFT code on r²SCAN+rVV10's structures: the perfect supercell at its one k-point, and the crystal's own cell on a k-mesh. Having only one k-point shifts that level, usually downwards through the exact exchange, and counting the step from it cancels that error.", "A carrier is widely spread in the hybrid. In so small a cell its exchange with itself and the size correction then make its level too deep, so that isn't settled. In our tests such acceptors came out 0.15 to 0.35 eV deeper than measured.", "As the Fermi level rises through the gap, the defect's charge goes from 0 to −1, then −2, then −3. (0/−1) isn't settled, and came out 0.15 eV above the valence-band top and 0.59 eV below the conduction-band bottom. (−1/−2) isn't settled, and came out 0.23 eV above the valence-band top and 0.52 eV below the conduction-band bottom. (−2/−3) isn't settled, and came out 0.28 eV above the valence-band top and 0.46 eV below the conduction-band bottom. No positive state was found to be stable in the gap.", "Counting from the valence-band top, the study from r²SCAN+rVV10's energies, in the same gap, has (0/−1) at 0.12 eV; (−1/−3) at 0.30 eV.", "At a charge of −3, its 4 nearest Au (at first 3.08 Å away) move about 0.05 Å outwards, and its 8 nearest Bi (at first 3.41 to 3.56 Å away) move about 0.05 Å inwards. At a charge of −2, with one unpaired electron and 41% of the atoms' spin on six Bi and one Y, its 4 nearest Au (at first 3.08 Å away) move about 0.05 Å outwards, and its 8 nearest Bi (at first 3.41 to 3.56 Å away) move about 0.05 Å inwards. At a charge of −1, one Bi atom nearby moves 1.1 Å towards the site, and then has 3 Au at 2.78 to 2.83 Å, 2 Y at 3.23 to 3.28 Å and 1 Bi at 3.37 Å. At a charge of 0, with one unpaired electron and 39% of the atoms' spin on four Bi and one Y, one Bi atom nearby moves 1.1 Å towards the site, and then has 3 Au at 2.79 to 2.83 Å, 2 Y at 3.23 to 3.28 Å and 1 Bi at 3.36 Å.", "At a charge of 0 and −2 a carrier has a wide orbital, which in so small a cell gains up to 0.09 eV too much by exchange with itself, so it may be bound that much less.", "The remaining notes are on the crystal's structure and ground state.", "The ground state's band edges weren't searched for again with spin–orbit coupling, so its gap with that may be too wide."]}, "run_times": {"this_property": ["Our DFT code, r²SCAN single point, 2 runs (20 atoms): 17 s (3×3×3 k-mesh) and 31 s (5×5×5 k-mesh) on 4 vCPUs (AMD EPYC).", "Our DFT code, r²SCAN single point with band energies, 3 runs (20 atoms, 4×4×4 k-mesh): from 13 s (bands at 20 k-points) to 18 s (bands at 19 k-points) on 16 vCPUs (AMD EPYC), summing to 47 s.", "Our DFT code, r²SCAN single point with band energies (20 atoms, 32 k-points, bands at 4 k-points): 23 s on 4 vCPUs (AMD EPYC).", "Our DFT code, HSE06 single point with band energies (20 atoms, 3×3×3 k-mesh, bands at 3 k-points): 2.8 min on 16 vCPUs (AMD EPYC).", "Our DFT code, r²SCAN DFPT Γ-point phonons, permittivity and Born charges with their ground state (20 atoms, 5×5×5 k-mesh, further k-points of its own for the field's response): 4.3 min on 16 vCPUs (AMD EPYC).", "pydefect, finite-size charge corrections, 47 runs: 2 to 3 s each on 4 vCPUs, summing to 1.7 min.", "Our DFT code, HSE06 single point of the perfect supercell for the step to the valence-band top (60 atoms, 1 k-point): 16 s on 16 vCPUs (Intel Xeon).", "Our DFT code, HSE06 single point with band edges for the step to the valence-band top (20 atoms, 64 k-points): 46 s on 16 vCPUs (Intel Xeon).", "Its runs, timed or not, include those on the perfect crystal, and the semilocal search for the defect's structures."]}}